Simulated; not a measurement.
{"formula": "Na2TaNbN4", "space_group": "P2/m", "property": "effective masses", "method": {"name": "r²SCAN without spin–orbit coupling or phonons, as the bare bands' conductivity masses, averaged over each edge's carriers at 300 K", "program": "The DFT code and BoltzTraP2 26.3.1", "known_error": "In our tests against HSE06 with spin–orbit coupling, r²SCAN's mean masses were 8% off for the electrons of 12 semiconductors and 13% off for the holes of nine, which were mostly too light."}, "notes": ["A carrier's mass is the harmonic mean over directions.", "The distance to the next band is the least at one k-point, among the states within 0.1 eV of the edge.", "Spin–orbit coupling on its heavy atoms can change the masses markedly.", "The remaining notes are on the crystal's structure and ground state.", "The gap in r²SCAN is typically 20 to 30% too narrow, by our tests."], "values": {"electron_mass_mₑ": 0.7, "electron_masses_by_direction_mₑ": {"along b": 0.47, "at 3° from the normal to the bc plane": 0.71, "at 3° from c": 1.4}, "electron_density_of_states_mass_mₑ": 1.0, "effective_density_of_conduction_states_at_300_K_per_cm3": 2.5e+19, "conduction_bottom_at": "Γ", "distance_to_the_next_conduction_band_eV": 0.05, "hole_mass_mₑ": 0.42, "hole_masses_by_direction_mₑ": {"along a": 0.28, "along b": 0.28, "normal to the ab plane": 16}, "hole_density_of_states_mass_mₑ": 1.5, "effective_density_of_valence_states_at_300_K_per_cm3": 4.5e+19, "valence_top_at": "Γ", "distance_to_the_next_valence_band_eV": 0.0}, "structure": {"cell": {"a": 5.41, "b": 3.124, "c": 5.913, "beta": 107.76}, "sites": [["Na", "1a", 0, 0, 0], ["Na", "1e", 0.5, 0.5, 0], ["Ta", "1f", 0, 0.5, 0.5], ["Nb", "1g", 0.5, 0, 0.5], ["N", "2m", 0.23, 0, 0.6935], ["N", "2n", 0.2678, 0.5, 0.3068]], "relaxed_in": "r²SCAN", "starting_structure": "a calculated one from the Alexandria database"}, "ground_state": {"method": "r²SCAN", "program": "dft", "energy_above_hull_meV_per_atom": 7, "magnetic_order": "none"}, "notes_on_the_results": {"notes": ["Two bands meet at the valence top, to within 5 meV."]}, "run_times": {"this_property": ["r²SCAN single point with band energies, 2 runs (8 atoms, 100 k-points): 5 s (bands at 156 k-points) and 10 s (bands at 260 k-points) on 4 vCPUs.", "r²SCAN single point with band energies, 3 runs (8 atoms, 100 k-points): from 4 s (bands at 320 k-points) to 6 s (bands at 295 k-points) on 16 vCPUs (AMD EPYC), summing to 14 s.", "BoltzTraP2, band interpolation and Boltzmann transport (8 atoms, 4 bands, 679 irreducible k-points): 9 s on 4 vCPUs (AMD EPYC).", "Together these used 5.3 vCPU-minutes."]}}